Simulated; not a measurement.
{"formula": "C14H14N2O4S", "space_group": "P-1", "property": "band gap", "method": {"name": "HSE06, without phonons or spin–orbit coupling, but for the values that name the coupling", "program": "dft", "known_error": ""}, "notes": ["Coordinates of k are in the reciprocal axes of the conventional cell."], "values": {"band_gap_eV": 2.78, "gap_type": "indirect", "valence_top_at": "zone-boundary point k = (0.5, 0, −0.5)", "conduction_bottom_at": "zone-boundary point k = (0, 0.5, −0.5)", "least_direct_gap_eV": 2.82, "least_direct_gap_at": "zone-boundary point k = (0.5, 0, −0.5)", "band_gap_with_spin_orbit_eV": 2.78}, "structure": {"cell": {"a": 6.946, "b": 9.029, "c": 11.272, "alpha": 94.58, "beta": 97.67, "gamma": 105.73}, "sites": [["C", "2i", 0.0422, 0.0988, 0.3266], ["C", "2i", 0.1055, 0.7944, 0.5163], ["C", "2i", 0.0674, 0.3325, 0.5097], ["C", "2i", 0.1156, 0.9107, 0.6086], ["C", "2i", 0.2128, 0.2273, 0.3538], ["C", "2i", 0.2089, 0.5505, 0.9337], ["C", "2i", 0.232, 0.413, 0.9741], ["C", "2i", 0.2262, 0.3448, 0.445], ["C", "2i", 0.2746, 0.8073, 0.445], ["C", "2i", 0.2345, 0.8336, 0.9687], ["C", "2i", 0.2587, 0.686, 0.0116], ["C", "2i", 0.3079, 0.4072, 0.0963], ["C", "2i", 0.3337, 0.6807, 0.1326], ["C", "2i", 0.3575, 0.5459, 0.1742], ["H", "2i", -0.032, 0.9929, 0.744], ["H", "2i", 0.0794, 0.4231, 0.5816], ["H", "2i", 0.1997, 0.9059, 1.0404], ["H", "2i", 0.1512, 0.5477, 0.8392], ["H", "2i", 0.1147, 0.8114, 0.8907], ["H", "2i", 0.2584, 0.8784, 0.3723], ["H", "2i", 0.2489, 1.0101, 0.6303], ["H", "2i", 0.2903, 0.1789, 0.0693], ["H", "2i", 0.2736, 0.6934, 0.4041], ["H", "2i", 0.3587, 0.4442, 0.4658], ["H", "2i", 0.3747, 0.786, 0.1954], ["H", "2i", 0.4214, 0.8622, 0.5012], ["H", "2i", 0.3729, 0.9012, 0.9402], ["H", "2i", 0.4199, 0.5473, 0.2676], ["O", "2i", 0.0955, 0.2885, 0.7832], ["O", "2i", 0.2002, 0.1543, 0.9142], ["O", "2i", 0.4339, 0.083, 0.2493], ["O", "2i", 0.4173, 0.6363, 0.673], ["N", "2i", 0.1726, 0.2785, 0.8854], ["N", "2i", 0.3309, 0.2712, 0.135], ["S", "2i", 0.4122, 0.2362, 0.2721]], "relaxed_in": "r²SCAN+rVV10", "starting_structure": "a measured one from the Crystallography Open Database"}, "ground_state": {"method": "r²SCAN+rVV10", "program": "dft", "energy_above_hull_meV_per_atom": 306, "band_gap_eV": 2.03, "magnetic_order": "none"}, "notes_on_the_results": {"notes": ["Spin–orbit coupling doesn't change the gap in r²SCAN on this structure, and so is taken not to change HSE06's.", "The remaining notes are on the crystal's structure and ground state.", "Its volume ends 8% smaller than in the measured structure from which it began. The calculation leaves out thermal and zero-point expansion."]}, "run_times": {"this_property": ["HSE06 single point with band energies (70 atoms, 18 k-points, bands at 6 k-points): 54 s on 32 vCPUs (Intel Xeon).", "r²SCAN single point, 2 runs (70 atoms): 13 s (18 k-points) and 49 s (72 k-points) on 16 vCPUs (Intel Xeon).", "r²SCAN single point with band energies, 2 runs (70 atoms, 18 k-points): 25 s (bands at 29 k-points) and 92 s (bands at 96 k-points) on 16 vCPUs (Intel Xeon).", "r²SCAN+SOC single point with band energies (70 atoms, 18 k-points, with a search for the band edges over many further k-points): 42 s on 16 vCPUs (AMD EPYC).", "Together these used 88 vCPU-minutes.", "Of these, the runs added for a study of the band edges with spin–orbit coupling (methods run: r²SCAN, r²SCAN+SOC) used 59 vCPU-minutes.", "A calculation may also rest on runs that weren't added for it."]}}